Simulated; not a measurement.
{"formula": "RaCmF5", "space_group": "C2/c", "property": "band gap", "method": {"name": "HSE06, without phonons or spin–orbit coupling, but for the values that name the coupling", "program": "dft", "known_error": "We have no test on such magnets, and in our tests on four magnetic dioxides of actinides HSE06 missed the measured gap by 0.3 eV on average."}, "notes": ["Whether the gap is direct is judged in the zone of the magnetic cell, which is twice as large as the crystal's primitive cell and folds its bands.", "That is with the moments along c, and is only an estimate, since a magnet's band edges may be other states in the two methods.", "The remaining notes are on the crystal's structure and ground state.", "Nearly all the compounds of Cm and Ra from which the hull is built are copies of like elements' compounds, so a missing competing phase is likelier than usual.", "r²SCAN can choose the wrong magnetic order, or give one to a crystal that really has none."], "caution": "The crystal's structure or ground state is in some doubt; see the notes after the results.", "values": {"band_gap_eV": 6.92, "gap_type": "direct", "least_direct_gap_eV": 6.92, "band_gap_with_spin_orbit_eV": 6.05}, "structure": {"cell": {"a": 4.557, "b": 16.77, "c": 6.111, "beta": 92.47}, "sites": [["Ra", "4e", 0, 0.1734, 0.25], ["Cm", "4e", 0, 0.4257, 0.25], ["F", "4e", 0, 0.8802, 0.25], ["F", "8f", 0.0108, 0.315, 0.0098], ["F", "8f", 0.2276, 0.4644, 0.5932]], "relaxed_in": "r²SCAN", "starting_structure": "a guess, made by putting other elements into another crystal's structure, with its cell estimated from like compounds, by learned potentials and a fit to DFT's volumes"}, "ground_state": {"method": "r²SCAN", "program": "dft", "energy_above_hull_meV_per_atom": 16, "band_gap_eV": 4.84, "band_gap_with_spin_orbit_eV": 3.97, "magnetic_order": "antiferromagnetic"}, "notes_on_the_results": {"notes": ["The gap with spin–orbit coupling is HSE06's, less the 0.87 eV that the coupling takes from the gap in r²SCAN on this structure.", "The remaining notes are on the crystal's structure and ground state.", "The ground state's band edges weren't searched for again with spin–orbit coupling, so its gap with that may be too wide."]}, "run_times": {"this_property": ["HSE06 single point with band energies (28 atoms, 8 k-points, bands at 1 k-point, spin-polarised): 4.6 min on 32 vCPUs (Intel Xeon)."]}}